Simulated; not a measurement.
{"formula": "AgIn(SeO4)2", "space_group": "R-3", "property": "electronic permittivity and Born charges", "method": {"name": "HSE06 perturbation theory, with the ions held, on the structure from r²SCAN", "program": "dft", "known_error": "In our tests of HSE06 on 19 crystals without moments, the electronic permittivity was typically 2% from the measured one, and at worst 35% too low."}, "notes": ["The indices and the reflectance, at normal incidence, hold well below the gap and above the vibrations, and the polarisability is by Clausius and Mossotti's relation. A single permittivity is a mean over directions, and the single index and the reflectance follow from the mean electronic permittivity. The principal indices are listed lowest first, and the birefringence is their spread.", "Tensors have x along a and y in the plane of a and b, and a Born tensor is that of the atom at its site's listed position, with a row for each direction of the field. An element's sites are numbered in the structure's order.", "The remaining notes are on the crystal's structure and ground state.", "r²SCAN puts Cu's and Ag's filled d levels too high, so such a compound's gap is typically 0.8 to 1.5 eV too narrow, and can close."], "caution": "Some of these results are doubtful; see the notes after them.", "structure": {"cell": {"a": 5.011, "c": 22.029}, "sites": [["Ag", "3a", 0, 0, 0], ["In", "3b", 0, 0, 0.5], ["Se", "6c", 0, 0, 0.2508], ["O", "6c", 0, 0, 0.3241], ["O", "18f", -0.001, 0.3107, 0.225]], "relaxed_in": "r²SCAN", "starting_structure": "a calculated one from the Alexandria database"}, "values": {"electronic_permittivity": 3.22, "refractive_index": 1.79, "principal_refractive_indices": [1.786, 1.799, 1.799], "birefringence": 0.013, "reflectance_below_the_gap": 0.081, "electronic_polarisability_Å3_per_formula_unit": 16.2, "electronic_permittivity_tensor": [[3.24, 0, 0], [0, 3.24, 0], [0, 0, 3.19]], "born_charges_e": [{"site": "Ag", "mean": 1.49, "tensor": [[1.57, 0.04, 0], [-0.04, 1.57, 0], [0, 0, 1.34]]}, {"site": "In", "mean": 3.78, "tensor": [[3.75, -0.68, 0], [0.68, 3.75, 0], [0, 0, 3.85]]}, {"site": "Se", "mean": 3.58, "tensor": [[3.63, 0.46, 0], [-0.46, 3.63, 0], [0, 0, 3.47]]}, {"site": "O1", "mean": -1.32, "tensor": [[-1.17, -0.04, 0], [0.04, -1.17, 0], [0, 0, -1.63]]}, {"site": "O2", "mean": -1.63, "tensor": [[-1.23, 0.18, -0.01], [0.25, -2.19, 0.69], [-0.01, 0.6, -1.48]]}]}, "ground_state": {"method": "r²SCAN", "program": "dft", "energy_above_hull_meV_per_atom": 27, "magnetic_order": "none"}, "notes_on_the_results": {"notes": ["The structure's stability wasn't tested in HSE06. In r²SCAN a vibration at Γ is imaginary, at 26i cm⁻¹."]}, "run_times": {"this_property": ["HSE06 single point (12 atoms, 32 k-points): 10 s on 16 vCPUs (Intel Xeon).", "HSE06 DFPT permittivity and Born charges with their ground state (12 atoms, 32 k-points, further k-points of its own for the field's response): 85 s on 16 vCPUs (Intel Xeon).", "Together these used 25 vCPU-minutes."]}}